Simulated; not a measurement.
{"formula": "La3NiZn", "space_group": "C2/m", "property": "Bader charges", "method": {"name": "r²SCAN, with Bader's analysis of the density", "program": "our DFT code", "known_error": "In our tests on over 100 crystals, our DFT code's and VASP's mean charges of an element differed by 0.01 e in the median, and by about 0.3 e at most, in perchlorates, where our DFT code's match a calculation with all the electrons."}, "notes": ["Sites are numbered by element in the order of the structure's list, and are given only where an element's atoms differ by 0.05 e or more.", "A Bader charge is not an oxidation state: in a salt it's usually smaller, and in an alloy it also counts how the atoms share the space.", "Our own script averages the atoms' charges, and gives any maximum of the density on a bond between two like atoms of a non-metal or metalloid to those atoms.", "Electrons between the atoms, as in an electride, count as an atom's unless the density has a maximum there."], "values": {"mean_charges_e": {"La": 0.88, "Ni": -1.42, "Zn": -1.21}, "charges_of_unlike_sites_e": {"La1": 0.82, "La2": 0.86, "La3": 0.95}, "mean_basin_volumes_Å3": {"La": 26.5, "Ni": 23.7, "Zn": 27.0}}, "structure": {"cell": {"a": 9.171, "b": 6.765, "c": 9.684, "beta": 119.93}, "sites": [["La", "4i", 0.1009, 0, 0.3161], ["La", "4i", 0.3003, 0, 0.6972], ["La", "4i", 0.2733, 0, 0.0863], ["Ni", "4g", 0, 0.3007, 0], ["Zn", "4h", 0, 0.3184, 0.5]], "relaxed_in": "r²SCAN", "starting_structure": "a calculated one from the Alexandria database"}, "ground_state": {"method": "r²SCAN", "program": "our DFT code", "energy_above_hull_meV_per_atom": 24, "magnetic_order": "none"}, "run_times": {"this_property": ["Our DFT code, r²SCAN single point with Bader charges (10 atoms, 360 k-points): 21 s on 16 vCPUs (AMD EPYC)."]}}